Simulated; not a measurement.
{"formula": "PaCo5P2", "space_group": "Immm", "property": "optical response and colour of a metal", "method": {"name": "r²SCAN", "program": "dft", "known_error": "In our tests on 21 metals, its reflectance near 633 nm missed the measured one by 4 percentage points in the median, but by 19 to 28 in copper, TiN and AuAl₂, and in an earlier test by 38 in VN."}, "notes": ["The spectrum is that of independent particles, without local fields or spin–orbit coupling. The free electrons' damping isn't calculated, but taken as 0.1 eV. The transitions between bands are smeared by 0.1 eV, and their lifetimes, which would smooth peaks and dips, are left out.", "A reflectance is a flat surface's at normal incidence, and the colour is that of its mirror reflection in daylight. They and ε are means over polarisations. The film is free-standing and has that mean ε, and the sunlight is AM1.5G. The sphere is far smaller than the wavelength, and a value for a range is a mean over photon energy.", "These are the figures of the magnetic order that is given, and can change much with that order. The plasma energy and colour can be far off if the moments are false. Correlation, which makes the electrons of a narrow f band heavier, is left out, so the real plasma energies are probably lower. r²SCAN misplaces the f levels of Pa, so the transitions from or to them are unreliable.", "The lowest plasmon is taken as the first energy at which ε₁ rises through zero with an ε₂ under 2, or under 5 if that zero is sharp. The strongest peak of energy loss can lie far higher. Over 8 eV ε₁ often grazes zero, so the plasmon can be many eV wide, and another zero could have counted. Its energy hasn't been tested against measurement.", "The remaining notes are on the crystal's structure and ground state.", "Few compounds of Pa have been made, so a missing competing phase is likelier than usual.", "r²SCAN puts the magnetic metals Cr, Fe and Co too low in energy beside many of their compounds, so one that has been made can seem unstable, most of all where that element is among its competing phases.", "DFT can miss strong correlation in the 5f bands of protactinium, so the real states at the Fermi level may be quite different."], "caution": "The crystal's structure or ground state is in some doubt; see the notes after the results.", "values": {"unscreened_plasma_energy_of_free_electrons_eV": 2.29, "least_unscreened_plasma_energy_over_polarisations_eV": 2.06, "polarisation_of_plasmon_and_onset": "along a", "lowest_plasmon_eV": 18.48, "interband_onset_eV": null, "reflectance_percent": {"450 nm": 54, "550 nm": 60, "633 nm": 59, "650 nm": 59}, "permittivity_at_633_nm": {"ε1": 3.2, "ε2": 32}, "interband_ε2": {"0.5 eV": 35, "0.75 eV": 29, "1 eV": 34, "1.25 eV": 43, "1.5 eV": 36, "2 eV": 31, "3 eV": 15, "5 eV": 7.7}, "colour_CIELAB": {"L*": 81, "a*": -2, "b*": 5, "C*": 5}, "sunlight_absorbed_by_an_opaque_piece_percent": 42, "daylight_through_a_10_nm_film_percent": 15, "width_of_hyperbolic_range_eV": 0.0, "absorption_of_a_small_sphere_in_water_um2_per_um3": {"400 to 700 nm": 12, "700 to 1350 nm": 3.1}, "mean_interband_ε2_from_800_to_2500_nm": 35}, "structure": {"cell": {"a": 3.589, "b": 6.246, "c": 8.77}, "sites": [["Pa", "2a", 0, 0, 0], ["Co", "2d", 0.5, 0, 0.5], ["Co", "8l", 0, 0.1951, 0.3539], ["P", "4j", 0.5, 0, 0.2593]], "relaxed_in": "r²SCAN", "starting_structure": "a calculated one from the Open Quantum Materials Database"}, "ground_state": {"method": "r²SCAN", "program": "dft", "energy_above_hull_meV_per_atom": 72, "magnetic_order": "ferrimagnetic", "kind_of_order_is_decided_in_this_method": false}, "notes_on_the_results": {"notes": ["The free electrons' plasma energy is 2.29 eV (2.6 along a, 2.1 along b and 2.1 along c). The plasmon is given for light polarised along a, where the crystal conducts best. That polarisation's ε₁ first rises through zero at 0.52 eV, but with an ε₂ of 40 that is too damped to count as a plasmon. The lowest zero that is sharp, or has little loss, is the plasmon at 18.48 eV.", "Up to 8 eV, the mean ε₂ of the transitions between bands has a local peak of 43 at 1.3 eV. For light polarised along a, the ε₂ of the transitions between bands is already over 1 at 0.3 eV, the lowest energy that is looked at, so no onset is given. A clear window, in which it stays under 1 just above the plasmon, is looked for only where the plasmon lies under 5 eV.", "At 633 nm, by axis, ε is 8.8 + 29i along a, −2.8 + 38i along b and 3.5 + 29i along c. Depending on the polarisation, it reflects 56% along a, 65% along b and 58% along c, a contrast of 9 points.", "The absorption of a small sphere of it in water has no strong, clear peak between 0.5 and 5 eV, but rises to 54 μm² per μm³ by 5 eV. The sphere's plasmon needs ε₁ near −3.5 and a small ε₂.", "From 6.73 eV to 7.83 eV, ε₁ is negative for one polarisation and positive for another, and that is the widest of several such stretches. But to count as hyperbolic it has to be larger in size than ε₂ in both, and no such range is 0.05 eV wide. Within that stretch it comes nearest at 7.60 eV, where ε is −0.38 + 5.9i along a, −1.2 + 6.8i along b and 1.2 + 6.9i along c.", "The remaining notes are on the crystal's structure and ground state.", "The magnetic order is undecided, since the lowest states are too close to rank with confidence. DFT often gives a metal weak moments that the real one lacks, so this one's may not be real."]}, "run_times": {"this_property": ["r²SCAN single point with independent-particle optics (8 atoms, 864 k-points, 69 empty bands, k·p interpolation between the k-points, spin-polarised): 20 min on 16 vCPUs (Intel Xeon)."]}}